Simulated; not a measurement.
{"material": "amorphous SiO₂/largely crystalline HfO₂ with an oxide layer of 75% Dy and 25% Tl", "family": "dipole layers between amorphous silica and largely crystalline hafnia", "design": {"dopant": "Tl", "codopant": "Dy", "share": 75}, "added_cations_1e14_per_cm2": {"Dy": 5.44, "Tl": 1.81}, "method": "Learned potentials made this structure. NEP89 quenched the two films, and PET-MAD relaxed them, and then, with every mass set to 25 u, melted the middle of the stack at 5000 K, held it at 3200 K for 4.5 ps, cooled it to 1400 K in 9 ps and then to 100 K, and relaxed it. r²SCAN in our DFT code at 500 eV (PAW, Γ point, dipole correction) then relaxed it for up to 12 steps, towards 0.12 eV/Å. Atoms tagged 0 stayed where the potentials put them, and those tagged 2 moved as one body. The undoped stacks' and crystalline oxides' values were calculated beforehand in our DFT code, with the same PAW files. A threshold shift is the vacuum step of a blank, which is the same stack with a layer of HfO₂, less this stack's. The learned potential is poor for open 4f shells, so it melted Y in place of Dy, and only the DFT relaxation tells the two apart. There Dy is trivalent, with its 4f electrons held in the core, so their levels are left out of the gap.", "check_against_measurements": "This method missed its check: for six elements, differences between mean shifts were 0.32 V off, where 0.25 was allowed and predicting no change gives 0.44. That supports a large change's direction, and not its size. The other quantities are unchecked. Measured with Dy alone, in other stacks: about −0.25 V from a 1 nm cap, of which an unknown share reached the interface (Van Elshocht et al., Journal of Vacuum Science and Technology B 27, 209, 2009). No measured shift was compared for Tl.", "limits": "There is no silicon channel, gate metal or fixed charge, and the layer was put at the interface by hand. The potentials have no explicit long-range electrostatics. PET-MAD's energies favour large dipoles more than r²SCAN's do, so it probably exaggerates differences between layers. The slab's free faces can set its gap. The melt's height is fixed by an assumed volume for each oxide, which the added thickness mostly repeats.", "note": "This is one small glass. Its step scatters from glass to glass by 0.6 to 1.2 V, depending on the layer, so only the mean of many is a prediction. A state's shares are as our DFT code divides it among the atoms, and another division would give other shares.", "caution": "Some of these results are doubtful; see the notes after them.", "zero_of_the_shifts": "The blank only adds HfO₂ to HfO₂, which should shift nothing, yet its vacuum step lies 0.26 ± 0.05 V from that of the stack with no layer, for an unknown cause. So the zero of these shifts is unsure by about that much, and those from the blank were mostly more negative than the measured ones.", "threshold_shift_of_all_cells_V": {"mean": -0.504, "standard_error": 0.078, "cells": 124, "mean_from_the_stack_with_no_layer": -0.222}, "r2SCAN": {"vacuum_step_hafnia_less_silica_eV": -1.244, "slab_gap_eV": 3.275, "highest_filled_state_shares": {"O": 0.84, "Si": 0.03, "Hf": 0.0, "Dy": 0.0, "Tl": 0.13}, "lowest_empty_state_shares": {"O": 0.47, "Si": 0.0, "Hf": 0.48, "Dy": 0.03, "Tl": 0.01}, "threshold_shift_V": -0.578, "largest_force_left_eV_per_angstrom": 0.066, "dopants": {"Dy": {"effective_coordination_number": 5.28, "oxygen_bond_angstrom": 2.235, "share_of_its_oxygens_on_Si": 0.35, "share_of_its_oxygens_on_Hf": 0.73}, "Tl": {"effective_coordination_number": 4.74, "oxygen_bond_angstrom": 2.74, "share_of_its_oxygens_on_Si": 1.0, "share_of_its_oxygens_on_Hf": 0.0}}, "Si_O_Si_bridges": 43, "oxygens_on_one_Si": 10, "O_O_bonds": 0}, "structure_from_the_learned_potentials": {"cell_angstrom": [10.5, 10.5, 29.0], "elements": "O O Si O O O O O O Si Si Si Si O O Si O Si O O O Si Si O O Si O O Si O O O O Si O Si Si O O Si O O O O O O O O Si O O O Si O O O O Si Si Si Si O Si Si O O O O O Si O O Hf O O Hf O Hf Hf O O O Hf Hf O O Hf O Hf O Hf O O O Hf O Hf O O O O O Hf O O O O O O O O O O O O O O O O Hf O O Hf Hf O O O Hf O O Hf Hf O O O Hf O O Hf Hf O Hf Hf Hf Dy Dy Dy O O Dy O O Tl O O Tl O O O Dy Dy O", "tags": "110010010100100011101110111010101001111001101001011001010110000100111010212121212121211122222212111112212222111211112111111211222211222212212122111111111111111111", "positions_angstrom": [[0.824, 0.069, 11.735], [4.525, 8.553, 9.772], [0.344, 5.976, 6.048], [9.718, 9.804, 5.236], [5.222, 1.806, 9.943], [4.152, 6.838, 7.735], [7.251, 0.693, 5.121], [1.967, 2.215, 12.816], [0.529, 8.757, 7.355], [6.395, 0.953, 10.596], [0.458, 9.596, 8.727], [3.5, 6.407, 6.308], [4.876, 4.83, 11.46], [6.832, 5.11, 6.598], [0.654, 3.058, 7.779], [5.507, 4.121, 6.466], [7.156, 0.078, 9.491], [9.415, 5.46, 12.35], [7.827, 5.787, 8.893], [6.113, 8.684, 7.74], [2.917, 2.214, 8.729], [4.328, 2.908, 9.172], [7.459, 6.407, 10.329], [4.323, 5.068, 5.851], [1.457, 7.941, 11.96], [1.855, 9.36, 11.339], [5.051, 2.607, 14.769], [5.189, 3.599, 7.974], [1.287, 2.028, 8.845], [5.562, 2.706, 5.594], [6.202, 5.584, 10.894], [8.28, 10.356, 7.324], [7.476, 1.812, 11.391], [6.818, 10.139, 8.007], [4.544, 0.043, 5.204], [4.148, 9.047, 13.255], [6.153, 3.464, 13.966], [5.822, 10.235, 11.484], [9.787, 9.023, 9.619], [5.759, 1.071, 5.758], [3.595, 9.379, 7.355], [3.785, 5.727, 12.146], [8.861, 6.471, 11.162], [9.48, 6.137, 6.977], [8.181, 2.39, 18.258], [8.721, 3.647, 7.328], [3.735, 7.748, 5.346], [1.858, 9.336, 9.694], [0.486, 8.895, 5.721], [0.843, 2.34, 10.376], [6.959, 7.961, 10.404], [1.92, 6.02, 6.525], [4.563, 8.34, 8.159], [9.833, 1.892, 12.595], [1.916, 9.595, 5.276], [4.093, 4.071, 10.256], [0.292, 7.362, 5.151], [5.626, 8.691, 10.97], [8.431, 2.634, 12.39], [8.717, 0.44, 5.852], [3.476, 9.358, 5.726], [0.119, 4.393, 5.569], [10.071, 3.192, 6.563], [0.796, 1.697, 11.883], [9.642, 1.796, 5.851], [0.574, 0.648, 8.351], [3.207, 9.854, 12.172], [3.403, 8.08, 14.306], [7.63, 2.81, 13.811], [8.234, 5.179, 7.465], [8.721, 4.086, 11.795], [5.866, 0.78, 7.354], [6.495, 5.88, 22.353], [3.182, 5.396, 15.257], [4.746, 6.993, 22.062], [8.119, 9.162, 16.983], [6.493, 4.507, 23.825], [4.711, 4.201, 19.722], [1.247, 3.216, 23.453], [9.892, 5.582, 20.167], [2.996, 4.507, 23.824], [6.221, 0.356, 20.035], [8.246, 8.466, 23.449], [0.891, 9.359, 16.719], [1.248, 9.721, 21.866], [3.134, 5.648, 20.227], [8.201, 4.078, 19.75], [0.907, 2.899, 18.13], [2.994, 5.88, 22.35], [2.995, 9.757, 23.825], [9.996, 0.633, 22.349], [9.996, 4.509, 23.826], [2.996, 2.066, 23.879], [6.496, 7.316, 23.878], [1.316, 9.702, 19.872], [1.247, 4.471, 21.869], [1.186, 4.202, 19.726], [9.905, 3.077, 20.049], [8.724, 5.957, 13.712], [2.992, 0.421, 20.224], [8.003, 8.114, 18.664], [8.244, 4.471, 21.87], [8.246, 3.216, 23.452], [2.894, 8.351, 19.89], [9.996, 2.068, 23.877], [2.995, 7.316, 23.875], [4.746, 1.745, 22.062], [9.996, 7.319, 23.877], [9.695, 7.918, 16.271], [0.475, 8.46, 18.607], [2.518, 8.082, 17.013], [8.244, 9.721, 21.865], [10.154, 0.399, 20.174], [4.662, 5.519, 17.962], [2.292, 10.391, 15.713], [6.829, 0.124, 16.999], [8.245, 6.996, 22.061], [2.987, 3.18, 19.735], [6.478, 5.718, 20.111], [6.333, 1.5, 18.392], [4.441, 0.198, 17.983], [8.045, 5.385, 17.866], [10.019, 1.549, 18.542], [6.495, 0.63, 22.352], [1.324, 0.286, 18.148], [6.433, 3.113, 19.974], [9.995, 9.759, 23.818], [1.247, 8.466, 23.449], [4.745, 9.718, 21.868], [1.247, 1.748, 22.062], [6.5, 6.786, 18.404], [4.311, 4.153, 16.09], [4.747, 4.469, 21.867], [6.496, 2.066, 23.878], [6.496, 9.757, 23.824], [4.746, 8.464, 23.451], [1.386, 5.671, 18.292], [8.245, 1.747, 22.061], [2.995, 0.63, 22.353], [3.044, 6.853, 18.538], [1.245, 6.996, 22.06], [4.556, 9.685, 19.753], [9.995, 5.881, 22.353], [4.747, 3.215, 23.451], [2.886, 1.811, 17.978], [3.194, 1.413, 14.321], [4.277, 9.16, 16.186], [0.489, 5.393, 12.497], [4.974, 8.091, 18.485], [2.285, 6.308, 13.43], [5.538, 3.759, 12.512], [9.63, 0.034, 17.016], [9.058, 9.204, 11.861], [5.163, 8.089, 12.395], [4.953, 2.942, 17.911], [0.949, 6.495, 9.932], [6.74, 7.636, 16.365], [6.205, 4.717, 15.056], [2.913, 2.747, 16.067], [9.918, 6.695, 18.329], [7.898, 5.986, 15.535], [4.754, 10.19, 14.254]]}, "structure_after_r2SCAN": {"cell_angstrom": [10.5, 10.5, 29.0], "elements": "O O Si O O O O O O Si Si Si Si O O Si O Si O O O Si Si O O Si O O Si O O O O Si O Si Si O O Si O O O O O O O O Si O O O Si O O O O Si Si Si Si O Si Si O O O O O Si O O Hf O O Hf O Hf Hf O O O Hf Hf O O Hf O Hf O Hf O O O Hf O Hf O O O O O Hf O O O O O O O O O O O O O O O O Hf O O Hf Hf O O O Hf O O Hf Hf O O O Hf O O Hf Hf O Hf Hf Hf Dy Dy Dy O O Dy O O Tl O O Tl O O O Dy Dy O", "tags": "110010010100100011101110111010101001111001101001011001010110000100111010212121212121211122222212111112212222111211112111111211222211222212212122111111111111111111", "positions_angstrom": [[0.672, 0.045, 11.758], [4.433, 8.515, 9.768], [0.344, 5.976, 6.048], [9.718, 9.804, 5.236], [5.162, 1.78, 9.912], [4.152, 6.838, 7.735], [7.251, 0.693, 5.121], [1.803, 2.186, 12.797], [0.529, 8.757, 7.355], [6.275, 0.882, 10.594], [0.458, 9.596, 8.727], [3.5, 6.407, 6.308], [4.724, 4.769, 11.441], [6.832, 5.11, 6.598], [0.654, 3.058, 7.779], [5.507, 4.121, 6.466], [7.098, 0.026, 9.516], [9.149, 5.353, 12.415], [7.799, 5.774, 8.902], [6.113, 8.684, 7.74], [2.879, 2.18, 8.714], [4.285, 2.891, 9.137], [7.311, 6.347, 10.329], [4.323, 5.068, 5.851], [1.217, 7.885, 11.954], [1.676, 9.304, 11.375], [4.641, 2.385, 14.648], [5.189, 3.599, 7.974], [1.256, 2.028, 8.854], [5.562, 2.706, 5.594], [6.048, 5.514, 10.851], [8.28, 10.356, 7.324], [7.342, 1.686, 11.442], [6.818, 10.139, 8.007], [4.544, 0.043, 5.204], [3.929, 8.862, 13.323], [5.812, 3.268, 13.965], [5.652, 10.186, 11.474], [9.754, 9.019, 9.593], [5.759, 1.071, 5.758], [3.595, 9.379, 7.355], [3.642, 5.672, 12.139], [8.661, 6.403, 11.24], [9.48, 6.137, 6.977], [7.402, 2.115, 18.252], [8.721, 3.647, 7.328], [3.735, 7.748, 5.346], [1.802, 9.33, 9.74], [0.486, 8.895, 5.721], [0.727, 2.315, 10.367], [6.82, 7.904, 10.438], [1.92, 6.02, 6.525], [4.563, 8.34, 8.159], [9.667, 1.879, 12.622], [1.916, 9.595, 5.276], [3.964, 4.032, 10.217], [0.292, 7.362, 5.151], [5.483, 8.634, 11.002], [8.212, 2.549, 12.466], [8.717, 0.44, 5.852], [3.476, 9.358, 5.726], [0.119, 4.393, 5.569], [10.071, 3.192, 6.563], [0.622, 1.683, 11.874], [9.642, 1.796, 5.851], [0.574, 0.648, 8.351], [3.008, 9.744, 12.271], [3.13, 7.848, 14.282], [7.33, 2.653, 13.859], [8.234, 5.179, 7.465], [8.434, 4.001, 11.846], [5.866, 0.78, 7.354], [5.674, 5.568, 22.323], [2.742, 5.168, 15.221], [3.925, 6.682, 22.032], [7.384, 8.909, 16.995], [5.672, 4.196, 23.795], [3.942, 3.937, 19.691], [0.426, 2.905, 23.423], [9.087, 5.289, 20.152], [2.176, 4.196, 23.794], [5.429, 0.072, 20.062], [7.425, 8.155, 23.419], [0.237, 9.129, 16.654], [0.428, 9.41, 21.836], [2.337, 5.368, 20.186], [7.431, 3.792, 19.721], [0.137, 2.636, 18.045], [2.174, 5.568, 22.32], [2.174, 9.446, 23.795], [9.175, 0.322, 22.319], [9.175, 4.198, 23.796], [2.175, 1.755, 23.85], [5.675, 7.005, 23.848], [0.537, 9.454, 19.832], [0.426, 4.16, 21.839], [0.413, 3.918, 19.673], [9.147, 2.792, 19.998], [8.438, 5.778, 13.785], [2.189, 0.14, 20.211], [7.245, 7.848, 18.668], [7.423, 4.16, 21.84], [7.425, 2.904, 23.423], [2.106, 8.079, 19.827], [9.175, 1.757, 23.847], [2.174, 7.004, 23.846], [3.925, 1.433, 22.032], [9.175, 7.008, 23.847], [8.9, 7.597, 16.277], [-0.235, 8.206, 18.524], [1.816, 7.805, 16.932], [7.423, 9.41, 21.835], [9.359, 0.118, 20.103], [3.922, 5.264, 17.934], [1.701, 10.138, 15.688], [6.06, -0.175, 17.07], [7.424, 6.684, 22.031], [2.212, 2.91, 19.645], [5.681, 5.44, 20.076], [5.554, 1.23, 18.434], [3.682, -0.031, 18.007], [7.306, 5.139, 17.844], [9.25, 1.28, 18.474], [5.674, 0.319, 22.322], [0.602, 0.027, 18.09], [5.653, 2.833, 19.983], [9.174, 9.448, 23.789], [0.426, 8.155, 23.419], [3.924, 9.406, 21.838], [0.426, 1.436, 22.032], [5.752, 6.505, 18.358], [3.831, 3.885, 16.028], [3.926, 4.158, 21.837], [5.676, 1.755, 23.848], [5.675, 9.446, 23.794], [3.925, 8.152, 23.421], [0.601, 5.407, 18.264], [7.424, 1.436, 22.031], [2.174, 0.319, 22.323], [2.276, 6.58, 18.487], [0.424, 6.685, 22.03], [3.76, 9.414, 19.74], [9.174, 5.57, 22.323], [3.926, 2.904, 23.421], [2.132, 1.584, 17.846], [2.811, 1.114, 14.29], [3.707, 8.88, 16.257], [0.223, 5.266, 12.501], [4.225, 7.831, 18.473], [2.037, 6.12, 13.366], [5.36, 3.676, 12.482], [8.909, -0.242, 16.956], [8.915, 9.167, 11.786], [5.012, 8.029, 12.428], [4.232, 2.7, 17.891], [0.67, 6.462, 9.895], [5.998, 7.413, 16.349], [5.762, 4.485, 15.087], [2.422, 2.49, 15.94], [9.153, 6.457, 18.351], [7.382, 5.889, 15.517], [4.429, 9.959, 14.416]]}, "notes_on_the_results": {"known_limit": "Where our DFT code holds a lanthanide's 4f shell in the core, it uses pslibrary's PAW files with an added f projector. That projector was set by agreement with VASP, so a repeat in VASP isn't wholly independent. "}, "run_times": ["melt and quench of 2 cells with the learned potential PET-MAD, 64 runs (162 atoms): 2,609 to 7,715 s each on 4 vCPUs (AMD EPYC, Intel Xeon).", "r²SCAN relaxation in our DFT code, 124 runs (162 atoms): 99 to 851 s each on 16 vCPUs (AMD EPYC, Intel Xeon).", "HSE06 single point in our DFT code, 4 runs (162 atoms): 441 to 795 s each on 16 vCPUs (AMD EPYC, Intel Xeon)."]}